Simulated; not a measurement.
{"formula": "K4CdV5O15Cl", "space_group": "P4", "property": "relaxed structure and formation energy", "method": {"name": "r²SCAN", "program": "dft", "known_error": "On oxides and halides in our tests, it missed measured formation enthalpies by 0.07 eV per atom and volumes by 1% on average. Its competing phases and elements may have used any of our builds. Put on one zero, their energies agreed within 0.13 meV per atom in nine of ten, but about one magnetic run in fifty ended in another state."}, "notes": ["A learned potential took the relaxation's first steps, and DFT finished it. No distortion of lower symmetry was looked for, except any that an order of spins or orbitals brings, so the crystal may be unstable against one.", "The hull is built from a list of measured and predicted phases of these elements, in the same method. Most of those were relaxed by a learned potential and then loosely by DFT, which in a few left the potential's cell as it was.", "In our tests the cohesive energies of 22 transition metals missed by 0.4 eV per atom on average, and a compound carries its elements' errors in proportion.", "A label such as V1 counts that element's sites, in the structure's order.", "Our list of phases has no other structure of this formula, so none was compared.", "In our tests on thirteen oxides of pentavalent V, the gap in r²SCAN was from 13% narrower than the measured one to 30% wider, and more often wider."], "structure": {"cell": {"a": 9.086, "c": 5.341}, "sites": [["K", "4d", 0.1647, 0.3258, 0], ["Cd", "1a", 0, 0, 0.4142], ["V", "1b", 0.5, 0.5, 0.4506], ["V", "4d", 0.1441, 0.6158, 0.4774], ["O", "1b", 0.5, 0.5, 0.7472], ["O", "2c", 0, 0.5, 0.3564], ["O", "4d", 0.1239, 0.7879, 0.3736], ["O", "4d", 0.1435, 0.6124, 0.7836], ["O", "4d", 0.3074, 0.543, 0.3558], ["Cl", "1a", 0, 0, 0.899]], "relaxed_in": "r²SCAN", "before_relaxation": {"source": "a measured one from the Crystallography Open Database", "space_group": "P4", "cell": {"a": 9.097, "c": 5.331}, "sites": [["K", "4d", 0.167, 0.3255, 0], ["Cd", "1a", 0, 0, 0.421], ["V", "1b", 0.5, 0.5, 0.4403], ["V", "4d", 0.1437, 0.616, 0.4747], ["O", "1b", 0.5, 0.5, 0.7455], ["O", "2c", 0, 0.5, 0.3586], ["O", "4d", 0.1187, 0.7865, 0.3788], ["O", "4d", 0.1443, 0.6114, 0.7818], ["O", "4d", 0.3083, 0.5489, 0.3484], ["Cl", "1a", 0, 0, 0.9062]]}}, "values": {"formation_energy_eV_per_atom": -2.446, "energy_above_hull_meV_per_atom": 0, "cohesive_energy_eV_per_atom": 5.2, "band_gap_eV": 2.42, "gap_is_direct": false, "least_direct_gap_eV": 2.46, "density_g_per_cm3": 3.01, "volume_Å3_per_atom": 16.96, "magnetic_order": "none", "dimensions_of_bonding": 3, "is_polar": true, "nearest_neighbours_Å": {"V–O": 1.58, "Cd–O": 2.24, "Cd–Cl": 2.59, "K–O": 2.74}, "neighbours": {"K": "8 O at 2.74 to 3.45 Å and 1 Cl at 3.36 Å [1 more O at 3.69 Å]", "Cd": "4 O at 2.24 Å and 2 Cl at 2.59 and 2.75 Å [CdO₄Cl₂ octahedron, angles 84 to 96°]", "V1": "5 O (1 at 1.58 and 4 at 1.86 Å) [VO₅ square pyramid]", "V2": "4 O at 1.64 to 1.80 Å [VO₄ tetrahedron, uneven bonds, angles 105 to 112°]", "O1": "1 V at 1.58 Å", "O2": "2 V at 1.80 Å (138° apart) and 2 K at 2.89 Å", "O3": "1 V at 1.67 Å, 1 Cd at 2.24 Å (V–O–Cd 146°) and 2 K at 2.74 and 3.45 Å", "O4": "1 V at 1.64 Å and 3 K (2 at 2.86 and 1 at 3.08 Å)", "O5": "2 V at 1.75 and 1.86 Å (141° apart) and 2 K at 3.03 and 3.27 Å", "Cl": "2 Cd at 2.59 and 2.75 Å (180° apart) and 4 K at 3.36 Å"}, "shortest_distances_of_other_pairs_Å": {"V–V": 3.36, "K–V": 3.63, "Cd–V": 3.74, "K–Cd": 3.99}, "lowest_mixture_of_other_formulas": [{"formula": "KVO3", "space_group": "Pbcm", "share_of_atoms": 0.401, "formation_energy_eV_per_atom": -2.543, "structure_is_from": "the Materials Project"}, {"formula": "K3V5O14", "space_group": "P31m", "share_of_atoms": 0.353, "formation_energy_eV_per_atom": -2.544, "structure_is_from": "the Materials Project"}, {"formula": "Cd2V2O7", "space_group": "C2/m", "share_of_atoms": 0.176, "formation_energy_eV_per_atom": -2.172, "structure_is_from": "the Materials Project"}, {"formula": "K4CdCl6", "space_group": "R-3c", "share_of_atoms": 0.07, "formation_energy_eV_per_atom": -2.028, "structure_is_from": "the Materials Project"}], "energy_above_that_mixture_meV_per_atom": -4}, "measured": ["Measured at an unlisted temperature: a = 9.097 Å and c = 5.331 Å (Zeitschrift für Naturforschung B 51, 493, 1996; COD 2002752). The relaxed volume is 0.1% smaller. In the measured cell, the relaxed fractional coordinates put every atom within 0.07 Å of its measured place.", "Measured: volume 16.97 Å³/atom (diffraction)."], "notes_on_the_results": {"notes": ["Through its 4 O and 2 Cl, Cd shares corners with 2 Cd (Cd–Cl–Cd 180°) and 4 V. Through its 5 O, V1 shares corners with 4 V (V–O–V 141°). Through its 4 O, V2 shares corners with 1 Cd and 2 V (V–O–V 138 to 141°). That count leaves out K.", "The formation energy is relative to bcc K, hcp Cd, bcc V, O₂ molecules and Cl₂ molecules.", "The relaxed crystal is itself among the listed phases, one from the Materials Project, and the Materials Project or the COD lists a sample in its space group.", "No moments survive from a start with parallel spins.", "The band gap is indirect, from A to Z. The least direct gap lies at Z."]}, "run_times": {"relaxation_and_ground_state": ["The learned potential PET-OMat, first guess at the structure, which DFT may not use (26 atoms): 12 s on 4 vCPUs (AMD EPYC).", "r²SCAN single point (26 atoms, 24 k-points, spin-polarised): 42 s on 4 vCPUs (AMD EPYC).", "r²SCAN single point (26 atoms, 80 k-points): 15 s on 16 vCPUs (AMD EPYC).", "r²SCAN relaxation (26 atoms, 24 k-points, 9 steps): 19 s on 16 vCPUs (AMD EPYC).", "r²SCAN single point with band energies, 2 runs (26 atoms, 24 k-points): 14 s (bands at 27 k-points) and 14 s (bands at 23 k-points) on 16 vCPUs (AMD EPYC).", "Together these used 20 vCPU-minutes."]}}